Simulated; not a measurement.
{"formula": "MoTe2", "space_group": "R3m", "property": "piezoelectric response", "method": {"name": "r²SCAN+rVV10, from the Berry phases and stresses of strained cells, the Born charges and the vibrations at Γ, at 0 K, with the response to a field in r²SCAN", "program": "dft", "known_error": "In our tests of r²SCAN on three crystals like wurtzite, d₃₃ was 2 to 20% from the measured one, and a soft crystal's coefficients, or those whose electrons' and atoms' parts largely cancel, can be much further off."}, "notes": ["The coefficients are the independent ones of one domain, in Voigt's notation, with x along a and y in the plane of a and b. e is for a held strain, and d for a free crystal.", "The values leave out spin–orbit coupling.", "The remaining notes are on the crystal's structure and ground state.", "Without spin–orbit coupling, a narrow gap in r²SCAN+rVV10 of a compound of Sb, Te, Hg or Tl can be too wide as well as too narrow."], "caution": "Some of these results are doubtful; see the notes after them.", "values": {"largest_longitudinal_e_C_per_m2": 0.62, "largest_longitudinal_d_pC_per_N": 6.5, "largest_shear_d_pC_per_N": 13.1, "size_of_hydrostatic_d_pC_per_N": 2.7, "largest_longitudinal_g_mV_m_per_N": 41.3, "largest_thickness_coupling_k2_percent": 1.7, "largest_shear_thickness_coupling_k2_percent": 4.3, "largest_clamped_film_e31f_C_per_m2": 0.77, "largest_harvesting_figure_GPa": 3.3, "e_C_per_m2": {"e15": 0.05, "e22": -0.62, "e31": 0.0, "e33": 0.11}, "d_pC_per_N": {"d15": 0.4, "d22": -6.5, "d31": -0.3, "d33": 3.2}, "elastic_constants_GPa": {"C11": 128, "C12": 33.4, "C13": 13.9, "C33": 37.6, "C44": 15.1, "C14": 3.5}}, "structure": {"cell": {"a": 3.546, "c": 21.336}, "sites": [["Mo", "3a", 0, 0, 0], ["Te", "3a", 0, 0, 0.2494], ["Te", "3a", 0, 0, 0.4174]], "relaxed_in": "r²SCAN+rVV10", "starting_structure": "a calculated one from the Alexandria database"}, "ground_state": {"method": "r²SCAN+rVV10", "program": "dft", "energy_above_hull_meV_per_atom": 0, "magnetic_order": "none"}, "notes_on_the_results": {"notes": ["The longitudinal e is largest in size along (x, y, z) = (0.00, −1.00, 0.06), at +0.62 C/m². Of that, +0.33 comes from the electrons with the atoms held, and +0.29 from the atoms' shifts, which follow the vibration at 238 cm⁻¹ (73% Mo and 27% Te, by kinetic energy).", "A plate's most nearly longitudinal thickness vibration has a coupling k² of up to 1.7%, with the plate's normal along (x, y, z) = (0.00, −1.00, 0.10). Along it, the static permittivity with the cell held is 20.4, and the stiffness against stretching is 128 GPa. A shear thickness vibration's k² is up to 4.3%, with the normal along a. Its motion is along (x, y, z) = (0.00, 0.99, 0.10), with an e of 0.62 C/m² in size and a stiffness at zero field of 47.8 GPa. The static permittivity along that normal is 20.5.", "In a film that its substrate holds in the plane, the transverse coefficient e₃₁,f, which is the charge on its faces for a stretch in the plane, is up to 0.77 C/m² in size, with the film's normal along (x, y, z) = (0.00, −1.00, 0.04). With that normal, e₃₁,f is −0.77 C/m² for a stretch along (x, y, z) = (1.00, 0.00, 0.00), against −0.06 for one across that. Of the −0.77, −0.41 comes from the electrons with the atoms held, and −0.36 from the atoms' shifts, which follow the vibration at 238 cm⁻¹ (73% Mo and 27% Te, by kinetic energy). The harvesting figure e₃₁,f²/ε is up to 3.3 GPa, with the normal along (x, y, z) = (0.00, −1.00, 0.08), where the film's relative permittivity is 20.7.", "In size, the largest longitudinal d is 6.5 pC/N, along (x, y, z) = (0.00, −1.00, 0.00). The largest voltage coefficient g of a plate with electrodes on its faces, which is d over the free crystal's permittivity, both along its normal, is 41.3 mV m/N, along c. The largest shear coefficient of any cut is 13.1 pC/N in size, with the field along a, and the shear in a plane that contains the field. The hydrostatic coefficient, which is the polarisation that an equal pressure on all sides gives, is 2.7 pC/N in size. For a field along the polar axis, in whichever sense gives the larger result, the least of the three principal strain coefficients is −0.3 pC/N. That is no further from zero than its error of 0.8 pC/N, so its sign isn't settled."]}, "run_times": {"this_property": ["r²SCAN+rVV10 finite-difference Γ-point phonons with their ground state (3 atoms, 338 k-points): 15 s on 16 vCPUs (AMD EPYC).", "r²SCAN DFPT permittivity and Born charges with their ground state (3 atoms, 338 k-points, further k-points of its own for the field's response): 20 s on 4 vCPUs (AMD EPYC).", "r²SCAN+rVV10 single point with Berry-phase polarisation, 5 runs (3 atoms, 10×10×10 k-mesh): 28 to 50 s each on 4 vCPUs (AMD EPYC), summing to 3.3 min.", "Together these used 19 vCPU-minutes."]}}